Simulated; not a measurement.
{"formula": "CeSmO2Cl2", "space_group": "P4mm", "property": "refractive index and optical absorption", "method": {"name": "r²SCAN+U by independent particles, moved to HSE06's gap, without excitons, local fields, phonons or spin–orbit coupling", "program": "our DFT code", "known_error": "We have no test on magnets or with 4f electrons held in the core, and in our tests on 54 other crystals with direct gaps over 1.2 eV, it missed the refractive index measured below the gap by 3% on average."}, "notes": ["Spin–orbit coupling, which is left out, splits a partly filled f shell, and may change the gap and this spectrum markedly.", "The onsets share the error of HSE06's gap. We have no test on such magnets, and in our tests on 44 magnetic insulators of 3d metals HSE06 missed the measured gap by 0.7 eV on average.", "The remaining notes are on the crystal's structure and ground state.", "Sm is calculated as trivalent, with its 4f electrons held in the core, so their moment and levels are left out. Its PAW file is pslibrary's, regenerated with an added f projector that was set by agreement with VASP.", "Sm's empty 4f level may really lie below the conduction band, and narrow the gap.", "In our tests on UO₂, CeO₂ and CeF₃, the gap in r²SCAN+U was about 1 to 3 eV too narrow (against the measured gaps in Chen and Kaltsoyannis, J. Phys. Chem. C 126, 11426, 2022; Lukens et al., Chemical Science, 2023; and Itoh et al., Journal of Luminescence, 2009).", "r²SCAN+U can choose the wrong magnetic order, or give one to a crystal that really has none."], "caution": "Some of these results are doubtful; see the notes after them.", "values": {"refractive_index_at_long_wavelengths": 1.93, "electronic_permittivity": 3.71, "refractive_index_at_589_nm": 1.95, "refractive_index_at_589_nm_by_polarisation": {"across c": 1.96, "along c": 1.93}, "birefringence_at_long_wavelengths": 0.034, "birefringence_at_589_nm": 0.036, "abbe_number": 52, "onset_of_direct_absorption_at_1_per_μm_eV": 5.23, "onset_above_band_gap_eV": 1.83, "onset_of_direct_absorption_at_10_per_μm_eV": 7.31, "direct_absorption_at_589_nm_per_μm": 0, "efficiency_of_an_ideal_solar_cell_0.5_μm_thick_by_direct_absorption_percent": 0.1}, "structure": {"cell": {"a": 4.032, "c": 6.818}, "sites": [["Ce", "1a", 0, 0, 0], ["Sm", "1b", 0.5, 0.5, 0.3456], ["O", "2c", 0.5, 0, 0.1771], ["Cl", "1a", 0, 0, 0.539], ["Cl", "1b", 0.5, 0.5, 0.7985]], "relaxed_in": "r²SCAN+U (U = 1 eV on Ce)", "starting_structure": "a calculated one from the Open Quantum Materials Database"}, "ground_state": {"method": "r²SCAN+U", "program": "our DFT code", "energy_above_hull_meV_per_atom": 4, "magnetic_order_without_the_4f_moments_of_Sm": "ferromagnetic", "kind_of_order_is_decided_in_this_method": false}, "notes_on_the_results": {"notes": ["Every transition is moved up by 1.99 eV, which makes the least direct gap 3.43 eV, as in HSE06. The band gap in HSE06 is 3.40 eV, and without phonons nothing is absorbed between the two.", "The transition across r²SCAN+U's least direct gap, at Γ, is forbidden or nearly so: its Kane energy 2|p|²/m is under 0.01 eV. No transition at that point up to 3.0 eV higher has a mean Kane energy of 1 eV.", "Direct absorption that is under 1 per μm, but can still matter in a thick piece, begins at the least direct gap of 3.43 eV.", "Some polarisation reaches 1 per μm at 4.53 eV, but from 4.59 to 5.14 eV none does, and only at 5.62 eV do they all. By axis, it is first reached at 5.18 eV across c and 5.62 eV along c. In between, the strongest absorption falls back to 0.01 per μm, at 5.00 eV.", "The shift exceeds the gap that it corrects, so the strength of the absorption near the edge is uncertain. Where that absorption is strong, the index is uncertain too, even at long wavelengths. In a magnet one shift for all transitions is crude, and those within an ion's own shell, which colour many such crystals, are missing. Its magnetic order, with its orbitals, has less symmetry than the given structure, and so adds to any difference between polarisations. Domains, or warmth, would average that part out. The 4f electrons of Sm are held in the core, so every transition from or to them is missing, and the real crystal can absorb light below these onsets. r²SCAN+U misplaces the f levels of Ce, so the transitions from or to them are unreliable.", "A weaker band lies below the main absorption, and the onset at 1 per μm may be either's.", "The remaining notes are on the crystal's structure and ground state.", "The magnetic order is undecided, since the lowest states are too close to rank with confidence.", "The gap depends on the order: in r²SCAN+U and on the same k-points, another state, with opposed spins and no net moment, has a gap that is 0.23 eV wider."]}, "run_times": {"this_property": ["Our DFT code, HSE06 single point with band energies, with its SCF unconverged (6 atoms, 75 k-points, bands at 8 k-points, spin-polarised): 15 s on 16 vCPUs (AMD EPYC).", "Our DFT code, HSE06 single point with band energies (6 atoms, 75 k-points, bands at 8 k-points, spin-polarised): 91 s on 16 vCPUs (Intel Xeon).", "Our DFT code, r²SCAN+U single point with independent-particle optics, 2 runs (6 atoms, 384 k-points, spin-polarised): 2.0 min (1 k-point for the optics, 26 empty bands) and 14 min (40 empty bands, k·p interpolation between the k-points) on 4 vCPUs (Intel Xeon).", "Together these used 90 vCPU-minutes."]}}